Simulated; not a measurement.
{"formula": "CdSn2O2BrCl", "space_group": "Cm", "property": "Mössbauer parameters", "of": {"nucleus": "119Sn"}, "method": {"name": "r²SCAN+rVV10", "program": "dft", "known_error": "In our tests its isomer shifts missed 27 measured ones by 0.12 mm/s on average, and its splittings were typically a quarter off, and too large for tin(II)."}, "notes": ["The parameters are for atoms at rest. Velocities are for the γ ray of 23.87 keV. The splitting has the sign of eQVzz, for the excited level's tabulated quadrupole moment Q of −132 mb (Stone, IAEA, INDC(NDS)-0833, 2021). A site's number counts its element's sites in the structure's order.", "The isomer shift is against CaSnO₃ or SnO₂, from the density at the nucleus by a straight line that is fitted to the measured shifts of 27 sites. How well it ranks similar crystals hasn't been tested.", "Spin–orbit coupling is left out, which can move the gradients at and beside Sn. In our tests it moved some heavy elements' by next to nothing, and Bi's in Bi₂Se₃ by over half.", "The remaining notes are on the crystal's structure and ground state.", "The gap of an oxide of Zn, Cd, In or tetravalent Sn in r²SCAN+rVV10 is often half the real one."], "values": {"sites": {"Sn1": {"isomer_shift_mm_per_s": 3.32, "quadrupole_splitting_mm_per_s": 2.11, "Vzz_1e21_V_per_m2": -24.1, "asymmetry": 0.59, "Vzz_axis": "at 28° to its shortest bond (to O)"}, "Sn2": {"isomer_shift_mm_per_s": 3.31, "quadrupole_splitting_mm_per_s": 2.25, "Vzz_1e21_V_per_m2": -25.6, "asymmetry": 0.63, "Vzz_axis": "at 28° to its shortest bond (to O)"}}, "mean_isomer_shift_mm_per_s": 3.31}, "structure": {"cell": {"a": 12.541, "b": 3.683, "c": 8.18, "beta": 126.27}, "sites": [["Cd", "2a", 0, 0, 0], ["Sn", "2a", 0.1789, 0, 0.7738], ["Sn", "2a", 0.818, 0, 0.2153], ["O", "2a", 0.1997, 0, 0.0573], ["O", "2a", 0.7975, 0, 0.9346], ["Br", "2a", 0.4114, 0, 0.6929], ["Cl", "2a", 0.5767, 0, 0.277]], "relaxed_in": "r²SCAN+rVV10", "starting_structure": "a calculated one from the Open Quantum Materials Database"}, "ground_state": {"method": "r²SCAN+rVV10", "program": "dft", "energy_above_hull_meV_per_atom": 60, "magnetic_order": "none"}, "notes_on_the_results": {"notes": ["By Löwdin's projections, Sn1's valence shell holds 1.76 s and 1.44 p electrons, of which the p orbital along the axis of Vzz holds 0.63 electrons, and the two across it 0.41 each on average; Sn2's valence shell holds 1.76 s and 1.42 p electrons, of which the p orbital along the axis of Vzz holds 0.63 electrons, and the two across it 0.39 each on average. These counts move charge from anions to cations, so they compare only between sites with like neighbours, and to about 0.03 electron. In our tests such counts followed large changes of a gradient, but not always those of about 10%. In a few test crystals an s electron was worth about +3.6 mm/s of shift, and a p electron −0.4."]}, "run_times": {"this_property": ["r²SCAN+rVV10 single point with electric field gradients (7 atoms, 240 k-points): 45 s on 4 vCPUs (Intel Xeon).", "r²SCAN+rVV10 single point (7 atoms, 240 k-points): 58 s on 4 vCPUs (Intel Xeon).", "Together these used 6.9 vCPU-minutes."]}}